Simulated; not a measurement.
{"formula": "KUO3", "space_group": "Pm-3m", "property": "lattice thermal conductivity", "of": {"temperature_K": 600}, "method": {"name": "the phonons' Boltzmann equation by relaxation times, with three-phonon and isotope scattering but none by spins, and wave-like tunnelling between branches, on forces from r²SCAN+U", "program": "The DFT code and phono3py 4.13, with our own scripts for the force constants", "known_error": "In our tests near 300 K, some in PBEsol, crystals that were too anharmonic for this method or had imaginary modes came out at 0.3 to 4 times the measured value."}, "notes": ["The crystal is taken as perfectly ordered, and any mixing of its elements on one kind of site, as in a solid solution, would usually lower the conductivity, and greatly if their masses differ widely.", "The forces are those of the antiferromagnetic state that was calculated, at 0 K. Heat that the spins carry is left out, and so is their scattering of phonons. That scattering would lower the lattice's part, above all where the spins are disordered. In our test at 300 K, MnF₂, MnO and MnTe, and NiO and Fe₂O₃ with a U, came out at 0.7 to 1.4 times their measured conductivities, but Cr₂O₃ at 3.4 times.", "The vibrations are calculated without spin–orbit coupling, which can shift them with such heavy atoms.", "The remaining notes are on the crystal's structure and ground state.", "The ground state's moments on uranium are the spins alone, without the orbital moments that spin–orbit coupling brings. The real moments on uranium, and their order, may be quite different, or they may vanish.", "In our tests on UO₂, CeO₂ and CeF₃, the gap in r²SCAN+U was about 1 to 3 eV too narrow (against the measured gaps in Chen and Kaltsoyannis, J. Phys. Chem. C 126, 11426, 2022; Lukens et al., Chemical Science, 2023; and Itoh et al., Journal of Luminescence, 2009).", "With spin–orbit coupling a gap in r²SCAN+U is usually too narrow, so it needn't be nearer the real one than the gap without.", "r²SCAN+U can choose the wrong magnetic order, or give one to a crystal that really has none."], "caution": "Some of these results are doubtful; see the notes after them.", "values": {"conductivity_W_per_m_K": null}, "structure": {"cell": {"a": 4.308}, "sites": [["K", "1a", 0, 0, 0], ["U", "1b", 0.5, 0.5, 0.5], ["O", "3c", 0, 0.5, 0.5]], "relaxed_in": "r²SCAN+U (U = 1 eV on uranium)", "starting_structure": "a calculated one from the Materials Project"}, "ground_state": {"method": "r²SCAN+U", "program": "dft", "energy_above_hull_meV_per_atom": 0, "magnetic_order": "antiferromagnetic"}, "notes_on_the_results": {"notes": ["The conductivity isn't settled, since the fitted force constants give imaginary phonons, among them one of 11i cm⁻¹ at R (in the Brillouin zone of Pm-3m), with 100% of its kinetic energy on O, so the crystal may be unstable at 0 K in this method, though the error from the fit or the k-points can be as large in a soft mode.", "With the imaginary modes simply left out, phono3py gives 2.6 W/(m K) at 600 K, as a mean over directions. That is by relaxation times and tunnelling, and without four-phonon scattering. It may be far off, and counts as no value. In our test in DFT, five real crystals with modes of up to 110i cm⁻¹ came out at 0.3 to 1.9 times their measured conductivities.", "In its harmonic spectrum, by frozen waves, a mode at Γ or on the zone's boundary is too soft, beside the calculation's noise, to be sure of its frequency or that it's real."]}, "run_times": {"this_property": ["Drawing of randomly displaced supercells: 1 s on 4 vCPUs (AMD EPYC).", "r²SCAN+U single point, 34 runs (spin-polarised): from 44 s (30 atoms, 12 k-points) to 99 s (50 atoms, 2×2×2 k-mesh) on 16 vCPUs (AMD EPYC), summing to 36 min.", "r²SCAN+U single point, 16 runs (spin-polarised): from 1.8 min to 2.2 min (both of those: 30 atoms, 2×2×2 k-mesh) on 4 vCPUs, summing to 32 min.", "PBEsol+U single point, 5 runs (10 atoms, spin-polarised): from 4 s (3×3×3 k-mesh, light settings) to 16 s (6×6×6 k-mesh) on 4 vCPUs (AMD EPYC), summing to 39 s.", "PBEsol+U search for the lowest filling of the orbitals, 2 runs (10 atoms, 16 k-points, spin-polarised, light settings): 5 s each on 4 vCPUs (AMD EPYC).", "PBEsol+U relaxation (10 atoms, 4×4×4 k-mesh, spin-polarised, 4 steps): 18 s on 4 vCPUs (AMD EPYC).", "PBEsol+U single point with band energies, 2 runs (10 atoms, 6×6×6 k-mesh, spin-polarised): 13 s (bands at 2 k-points) and 19 s (bands at 32 k-points) on 4 vCPUs (AMD EPYC).", "PBEsol+U DFPT permittivity and Born charges with their ground state (10 atoms, 4×4×4 k-mesh, 4×4×4 k-mesh for the field's response in a reduced basis, 8×8×8 k-mesh for the sum of the electric susceptibility, spin-polarised): 1.7 min on 4 vCPUs (AMD EPYC).", "phono3py, harmonic phonons, after a fit of force constants to given forces (5 atoms, 2,197 q-points): 5 s on 16 vCPUs (Intel Xeon).", "phono3py, phonon Boltzmann transport by relaxation times with three-phonon scattering, after a fit of force constants to given forces (5 atoms, 2,197 q-points): 45 s on 16 vCPUs (AMD EPYC).", "Together these used 12 vCPU-hours."]}}